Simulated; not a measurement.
{"property": "capture of carriers at a defect's level", "host": "bixbyite In₂O₃", "formula": "In2O3", "space_group": "Ia-3", "defect": "N on a site of O next to an interstitial H", "symbol": "N_O–H_i", "level": "(+3/+2)", "method": "Every value is calculated by DFT, and not measured, in our plane-wave PAW DFT code. Each is under its method's name: the screened hybrid HSE06; DD-r²SCAN, which is r²SCAN with a share of 1/ε∞ = 0.232 of unscreened exact exchange; the middle-range hybrid HISS; or plain r²SCAN, whose gap is too narrow. The cell has 160 sites, on r²SCAN's lattice, with one mean-value k-point and smooth cutoffs centred on 510 eV (HSE06 and HISS) and 540 eV (DD-r²SCAN and r²SCAN). Each charge's start came from a search of many sites, shapes and spins in r²SCAN and HSE06, on an earlier build. HSE06 relaxed those starts. To find two states that a downhill path joins, one charge's structure is then given the other charge and relaxed. Each method relaxed both states at those spins, and followed each along the line through the minima, with closed shells kept unpolarised. Lower electronic states were searched for at both minima's structures, and not at the other points. The points take a looser SCF tolerance than the default, which moved a test's energy by under 0.2 meV. Where the carrier leaves its orbital on the defect, the difference of the two curves is extended as a straight line. Levels have Kumagai and Oba's correction (Phys. Rev. B 89, 195205), and count from that method's own band edges. The ions beyond the cell are added, as a second vibration that a point charge displaces, to the relaxation energies, Huang–Rhys factors, light, barriers and cross-sections. Cross-sections follow Alkauskas, Yan and Van de Walle (Phys. Rev. B 90, 075202), on each method's anharmonic curves. All take HSE06's electron–phonon coupling with the bands within 26 meV of the edge, uncorrected for the cell's charge, and a point charge's Sommerfeld factor at HSE06's harmonic mean mass. That analysis is by our own code. There is no spin–orbit coupling, dispersion term, vibrational entropy or narrowing of the gap by vibrations.", "lab_check": {"result": "This kind missed most of the marks that were set before it was compared with measurements. Only its levels passed. The figures are HSE06's, mostly for Si, Ge and GaN, and no gate oxide or silicon nitride was checked.", "levels": "Passed in HSE06 and DD-r²SCAN, and missed in the other two. 55 of 57 were found, and missed by 0.13 eV on average (10% of the gap), and by up to 0.67. DD-r²SCAN's missed by 0.13, HISS's by 0.18 and r²SCAN's by 0.28. Differences within a host missed by 0.14 eV, which is 90% of their mean size, though those over 0.2 eV had the right sign in 93% of pairs. The only three in oxides (Ga₂O₃ and ZnO) were all about 0.4 eV too shallow (34 to 71% of their depth). HSE06's gaps of GaN and AlN are 8% too narrow, and the other hybrids' 5 to 16% too wide. Oxides' gaps may be further off.", "relaxation_energies": "Missed. 20 were too large by 0.17 eV on average (53% of the measured mean), as an offset and not a factor, and the other hybrids' were larger still. In GaN about 0.07 eV of that comes from how the measured ones are defined. Changes within a host were good to 28%, and those over 0.1 eV had the right sign in 96% of pairs. Ten phonon energies were 37% too low, largely as they leave out the ions beyond the cell.", "light": "Missed. All 16 energies were too low, by 0.45 eV on average (17%; DD-r²SCAN's missed by 12% and HISS's by 11%) and by up to 1.3 in ZnO, though changes over 0.2 eV within a host all had the right sign. Ten widths in GaN were within 11% on average, but their order was unreliable.", "cross_sections": "Missed badly. 30 of 44 got a value. The 16 that release under three times their relaxation energy were off by a median factor of 10, and by up to 10⁵. The other 14 were off by a median factor of about 6,000, and by up to 10¹⁰ or more, nearly all too low, as were all 7 at attractive centres.", "barriers": "Missed. The cross-sections' own had a value for only 11, which missed by 0.02 eV on average, or as much as their size. Of the 16 classical barriers on the curves, 8 were under 0.1 eV, and the rest were 0.12 to 2.3 eV. So a high barrier or a small cross-section here doesn't show that the real capture is slow."}, "known_error": "A random sample, of 69 levels of 25 defects, was repeated in HSE06 in a cell about twice as large, at one k-point. In gaps over 2 eV the levels moved by 0.3% of the gap on average, the relaxation energies by 1.5% of their mean and the barriers by 5% of theirs. In narrower gaps those were 1.3%, 7% and 27%, the last mostly in a few cases. Cross-sections typically moved under twofold, but at worst by over 10⁵ (in Ge). By the later, fuller set of those repeats, about one in nine distances between the minima, and one in seven Huang–Rhys factors, moved by 10% or more. Searching 26 crossings in all coordinates changed their barriers by about 20% of their mean, and lowered 5 by over 0.1 eV. In a small cell, VASP's HSE06 repeated 172 sums of the two relaxation energies to 0.3% of their mean in the wider gaps, and to 0.5% in the narrower. In one more it ended in another electronic state, and was 55% higher. A barrier that rests on an extended curve is rough. Searching 61 defects again, with three times the random moves, found a lower state at 7 of their 183 stable charges (4%).", "definitions": "Q is the mass-weighted distance along the straight line from the higher charge's minimum (x = 0) to the lower's (x = 1). A charge's relaxation energy is its energy at the other's structure above its own minimum. Its phonon energy is from the cell's curvature along Q about that minimum, and its Huang–Rhys factor counts the phonons in its relaxation. A barrier on the curves is the least classical energy at which the two states meet, with the carrier at its band's edge. Tunnelling or a crossing off the line can make a real activation energy far lower, and a repulsive centre's field adds to it. Marcus's is (released − λ)²/4λ, for the mean relaxation energy λ, where the two are within twofold. A capture is inverted if it releases more than the final charge's relaxation energy. Light's energies are vertical ones, between the level and that band's edge. They're given where they lie in the gap and both charges keep the carrier on the defect, and don't show that it glows. A width is at half height, for a Gaussian. It takes one vibration along the line for all those in the cell, and so is narrower than they would give wherever soft and stiff ones both take part. A cross-section is for direct capture by many phonons alone, into one final structure, and is the coefficient over √(3kT/m), with the density-of-states mass. It leaves out capture through excited or hydrogen-like states, other vibrations, Auger capture and light, so a real one can be far larger. The carrier is taken to be in its band, though many oxides trap holes by themselves. A host's atom between the sites, with an empty site beside it, has sometimes just swung aside by about 1 Å, with its bonds whole. A small v is a vacancy.", "notes_with_values_in_HSE06_unless_they_name_another_method": ["In this host HSE06 traps a hole with no defect, about 0.12 eV from its band's edge. So a defect binds one only by as much as its level is deeper than that.", "Some of these results are doubtful; see the notes after them."], "band_gap_eV": {"HSE06": 2.6, "DD-r²SCAN": 3.52, "HISS": 3.55, "r²SCAN": 1.67}, "level_above_valence_band_eV": {"HSE06": 0.61, "DD-r²SCAN": 1.08, "HISS": 1.09, "r²SCAN": -0.13}, "distance_between_the_minima_u½Å": {"HSE06": 4.33, "DD-r²SCAN": 4.28, "HISS": 4.54, "r²SCAN": 3.76}, "longest_move_of_an_atom_Å": {"HSE06": 0.71, "DD-r²SCAN": 0.69, "HISS": 0.73, "r²SCAN": 0.62}, "part_of_each_relaxation_energy_from_ions_beyond_the_cell_eV": 0.22, "states": [{"charge": 3, "net_spin_μB": 1, "structure_in_HSE06": "One H lies between the sites, with 1 N at 1.03 Å and 1 O at 1.87 Å. One N lies between the sites, with 1 H at 1.03 Å, 1 O at 1.31 Å and 1 In at 2.15 Å. A 4-fold site of O is empty, 1.80 Å from the H and 1.32 Å from the N. Those two atoms are 1.03 Å apart.", "relaxation_is_a_rough_one_from_an_extended_curve_in": "r²SCAN", "relaxation_energy_eV": {"HSE06": 1.18, "DD-r²SCAN": 1.3, "HISS": 1.41, "r²SCAN": 0.96}, "phonon_energy_meV": {"HSE06": 22, "DD-r²SCAN": 23, "HISS": 22, "r²SCAN": 23}, "Huang_Rhys_factor": {"HSE06": 46.0, "DD-r²SCAN": 49.0, "HISS": 56.0, "r²SCAN": 35.0}}, {"charge": 2, "net_spin_μB": 0, "structure_in_HSE06": "One H lies between the sites, with 1 N at 1.01 Å, 2 O at 1.92 to 2.23 Å and 1 In at 2.19 Å. One N lies between the sites, with 1 H at 1.01 Å, 1 O at 1.47 Å and 2 In at 2.09 to 2.44 Å. A 4-fold site of O is empty, 1.31 Å from the H and 1.16 Å from the N. Those two atoms are 1.01 Å apart.", "relaxation_energy_eV": {"HSE06": 1.38, "DD-r²SCAN": 1.44, "HISS": 1.53, "r²SCAN": 1.21}, "phonon_energy_meV": {"HSE06": 27, "DD-r²SCAN": 28, "HISS": 28, "r²SCAN": 28}, "Huang_Rhys_factor": {"HSE06": 45.0, "DD-r²SCAN": 47.0, "HISS": 50.0, "r²SCAN": 39.0}}], "electron_capture": {"reaction": "N_O–H_i(+3) + e⁻ → N_O–H_i(+2)", "centre": "attractive", "energy_released_eV": {"HSE06": 1.99, "DD-r²SCAN": 2.44, "HISS": 2.46, "r²SCAN": 1.8}, "barrier_rests_on_an_extended_curve_in": "r²SCAN", "barrier_on_the_curves_eV": {"HSE06": 0.09, "r²SCAN": 0.08}, "Marcus's_barrier_eV": {"HSE06": 0.1, "DD-r²SCAN": 0.21, "HISS": 0.17, "r²SCAN": 0.12}, "emitted_light_eV": {"HSE06": 0.61, "DD-r²SCAN": 0.99, "HISS": 0.93, "r²SCAN": 0.59}, "its_width_at_0_K_eV": {"HSE06": 0.45, "DD-r²SCAN": 0.46, "HISS": 0.47, "r²SCAN": 0.45}, "doubts_on_the_cross_section": "With the coupling at N_O–H_i(+3) instead, HSE06 gives 2.1e-14 cm². An attractive centre often captures much faster through its hydrogen-like states.", "direct_multiphonon_cross_section_at_300_K_cm²": {"HSE06": 5.1e-16, "DD-r²SCAN": 1.1e-17, "HISS": 3e-17, "r²SCAN": 4.8e-16}, "its_range_among_the_hybrids_in_decades": 1.7, "in_HSE06": {"coupling_eV_per_u½Å": 0.0035, "coupling_taken_at": "N_O–H_i(+2)", "Sommerfeld_factor_at_300_K": 22.0, "coefficient_at_300_K_cm³_per_s": 1.3e-08, "cross_section_cm²": {"150 K": 3.7e-16, "450 K": 6.3e-16}, "its_activation_energy_near_300_K_eV": 0.02}}, "hole_capture": {"reaction": "N_O–H_i(+2) + h⁺ → N_O–H_i(+3)", "centre": "repulsive", "energy_released_eV": {"HSE06": 0.61, "DD-r²SCAN": 1.08, "HISS": 1.09, "r²SCAN": -0.13}, "barrier_on_the_curves_eV": {"DD-r²SCAN": 0.01, "HISS": 0.03}, "Marcus's_barrier_eV": {"HSE06": 0.09, "DD-r²SCAN": 0.01, "HISS": 0.02, "r²SCAN": 0.34}, "absorbed_light_that_frees_the_carrier_eV": {"HSE06": 1.99, "DD-r²SCAN": 2.53, "HISS": 2.61, "r²SCAN": 1.08}, "doubts_on_the_cross_section": "A point charge overstates the repulsion of so heavy or weakly screened a carrier.", "direct_multiphonon_cross_section_at_300_K_cm²": {"HSE06": "under 1e-24", "DD-r²SCAN": "under 1e-24", "HISS": "under 1e-24", "r²SCAN": "under 1e-24"}, "in_HSE06": {"coupling_eV_per_u½Å": 0.0037, "coupling_taken_at": "N_O–H_i(+3)", "Sommerfeld_factor_at_300_K": 2.3e-10}}, "agreement_between_methods": {"the_level_lies": {"in the gap's lower half": "HSE06, DD-r²SCAN and HISS", "outside the gap": "r²SCAN"}, "the_lower_barrier_on_the_curves_is": {"neither, within 0.05 eV or both too high": "HSE06", "the hole's": "DD-r²SCAN and HISS", "the electron's": "r²SCAN"}, "the_electron's_capture_is": {"inverted": "HSE06, DD-r²SCAN, HISS and r²SCAN"}, "the_hole's_capture_is": {"not inverted": "HSE06, DD-r²SCAN, HISS and r²SCAN"}, "range_of_λ_among_the_hybrids_as_percent_of_its_mean": 14}, "atoms_in_HSE06": {"orbital_that_takes_the_carrier": "By Löwdin's projections at x = 0.5 and one k-point, which can make like atoms differ, it has 42% on N1 (mostly p) and 33% on O1 (mostly p), and 2% on the half of the atoms that is furthest from the defect.", "bonds_and_near_distances_that_change_most_Å_from_+3_to_+2": ["In3–N1 3.071 → 2.437", "O1–In6 2.401 → 2.199", "O1–N1 1.313 → 1.473", "In1–O1 2.631 → 2.485", "In7–O8 2.231 → 2.154", "In3–O10 2.091 → 2.165"], "columns": "atom | place at x = 0, in Å from the defect's middle | move to x = 1, in Å | moments at x = 0 and 1, in μB | Bader charges likewise", "nearest_atoms": ["H1 | -0.06 0.35 -0.79 | -0.36 -0.25 0.56 | 0.02 0.00 | 0.35 0.30", "N1 | 0.01 -0.48 -0.19 | -0.11 -0.26 0.41 | 0.44 0.00 | -0.41 -0.73", "O1 | -0.26 -1.50 -0.97 | 0.03 -0.19 0.08 | 0.37 0.00 | -0.71 -0.91", "In1 | 2.13 -0.86 -0.08 | -0.16 0.01 -0.01 | 0.04 0.00 | 1.91 1.90", "In2 | -1.54 1.91 0.11 | -0.01 0.03 0.00 | 0.01 0.00 | 1.93 1.91", "In3 | -1.41 -0.89 2.50 | 0.09 -0.05 -0.18 | 0.01 0.00 | 1.94 1.95", "O2 | -2.32 0.59 -1.37 | 0.02 0.01 0.03 | 0.01 0.00 | -1.30 -1.30", "In4 | 1.30 1.45 2.52 | 0.01 -0.01 -0.01 | 0.00 0.00 | 1.93 1.93", "O3 | -0.34 2.81 -1.35 | -0.01 0.03 0.00 | 0.00 0.00 | -1.30 -1.30", "O4 | 0.07 2.69 1.37 | 0.00 0.01 0.00 | 0.00 0.00 | -1.30 -1.30", "O5 | 2.42 0.49 -1.71 | 0.00 0.01 0.00 | 0.02 0.00 | -1.30 -1.31", "O6 | -0.31 0.56 3.62 | 0.01 -0.02 -0.04 | 0.00 0.00 | -1.29 -1.30", "O7 | -2.58 0.53 1.40 | -0.04 0.01 -0.01 | 0.01 0.00 | -1.29 -1.30", "In5 | -1.46 -0.85 -2.82 | 0.07 0.00 0.12 | 0.00 0.00 | 1.97 1.98", "O8 | -2.29 -2.25 1.08 | -0.10 -0.07 -0.02 | 0.00 0.00 | -1.30 -1.30", "In6 | -1.44 -3.51 -0.39 | 0.02 0.03 -0.03 | 0.01 0.00 | 1.98 1.98", "O9 | -2.69 -2.21 -1.69 | -0.07 0.02 -0.02 | 0.02 0.00 | -1.29 -1.31", "O10 | -2.67 -1.85 3.87 | 0.04 0.03 -0.06 | 0.00 0.00 | -1.31 -1.31", "In7 | -3.88 -3.06 2.42 | -0.01 0.00 0.00 | 0.00 0.00 | 1.98 1.98"]}, "curves_in_HSE06": {"columns": "x | Q in u½Å | the cell's energy in eV above its own minimum, of N_O–H_i(+3) | of N_O–H_i(+2). Brackets mark a point that the curve leaves out, as one charge's electrons are changing their state there or before it, and a dash one that wasn't obtained.", "points": ["-1.39 | -6.02 | 2.638 | –", "-1.05 | -4.56 | 1.425 | (3.916)", "-0.71 | -3.08 | 0.618 | 2.878", "-0.36 | -1.56 | 0.151 | 1.968", "0.00 | 0.00 | 0.000 | 1.158", "0.17 | 0.72 | 0.030 | 0.841", "0.33 | 1.44 | 0.119 | 0.566", "0.50 | 2.16 | 0.261 | 0.337", "0.67 | 2.89 | 0.454 | 0.160", "0.83 | 3.61 | 0.692 | 0.043", "1.00 | 4.33 | 0.962 | 0.000", "1.31 | 5.66 | (1.415) | 0.185", "1.54 | 6.65 | – | 0.651", "1.75 | 7.57 | – | 1.457", "1.94 | 8.41 | – | 2.670"]}, "host_crystal": {"primitive_cell_Å": ["5.0785 5.0785 5.0785", "5.0785 -5.0785 -5.0785", "-5.0785 5.0785 -5.0785"], "supercell_matrix": [[-1, 1, 0], [-1, -1, -2], [-1, -2, -1]], "nearest_image_Å": 14.4, "means_over_directions_in_r²SCAN": {"optical_permittivity": 4.31, "static_permittivity": 10.5, "mean_longitudinal_optical_phonon_meV": 70}, "masses_of_one_band_and_valley_in_HSE06": {"electron": {"density_of_states": 0.22, "harmonic_mean": 0.22}, "hole": {"density_of_states": 5.0, "harmonic_mean": 4.4}}}, "notes_on_the_results": {"notes_with_values_in_HSE06_unless_they_name_another_method": ["This N_O–H_i(+3) lies 0.54 eV above the lowest that was found at that charge, and so is metastable. The level between the two charges' lowest states is at 1.15 eV from the valence band's edge.", "In N_O–H_i(+3), N has left its site.", "In N_O–H_i(+2), N has left its site.", "N_O–H_i(+2) is never the lowest charge (a negative U), by at least 0.05 eV: +3 and 0 are equal at 1.11 eV from the valence band's edge.", "In the search for starts this pair at +3 lay above its separated parts at every Fermi level, so there it isn't bound, and would last only while they can't move.", "In HSE06, DD-r²SCAN, HISS and r²SCAN an atom moves by over 0.6 Å, so one straight vibration describes the change only roughly.", "In r²SCAN the level lies outside the gap, so one of the two charges would give up its carrier to a band."]}, "run_times": ["HSE06 relaxation and search for lower electronic states in our DFT code, 4 runs (161 atoms): 25 to 54 s each on one H100.", "HSE06 in our DFT code: both charges' relaxations, the points of both curves, and the searches for lower electronic states (161 atoms): 213 s on one H100.", "HSE06 relaxation of the perfect supercell, and band edges in the primitive cell, in our DFT code (160 atoms): 18 s on one H200.", "HSE06 electron–phonon couplings with the band edges in our DFT code (161 atoms): 261 s on one H100.", "DD-r²SCAN in our DFT code: both charges' relaxations, the points of both curves, and the searches for lower electronic states (161 atoms): 267 s on one H100.", "DD-r²SCAN relaxation of the perfect supercell, and band edges in the primitive cell, in our DFT code (160 atoms): 17 s on one H100.", "HISS in our DFT code: both charges' relaxations, the points of both curves, and the searches for lower electronic states (161 atoms): 345 s on one H100.", "HISS relaxation of the perfect supercell, and band edges in the primitive cell, in our DFT code (160 atoms): 38 s on one H200.", "r²SCAN in our DFT code: both charges' relaxations, the points of both curves, and the searches for lower electronic states (161 atoms): 1,293 s on 32 vCPUs (AMD EPYC 9755).", "r²SCAN relaxation of the perfect supercell, and band edges in the primitive cell, in our DFT code (160 atoms): 28 s on 32 vCPUs (AMD EPYC)."]}